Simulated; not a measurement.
{"formula": "Cs2RbLuF6", "space_group": "Fm-3m", "property": "elastic stiffness", "method": {"name": "r²SCAN, from the stresses under strains of about 1% with the atoms relaxed, at 0 K", "program": "dft", "known_error": "In our tests of r²SCAN on semiconductors and insulators without moments, the bulk modulus was typically 6% from the measured one (167 crystals), and the shear modulus 4%, mostly too high (57)."}, "notes": ["The constants are the independent ones, in Voigt's notation.", "The first three moduli are a polycrystal's, as Hill's means of Reuss's and Voigt's bounds, and they give the sound speeds and the Debye temperature. The hydrostatic bulk modulus is a single crystal's, in the limit of zero pressure. The minimum conductivity is Cahill's estimate of what vibrations alone would carry in the same solid fully disordered, at high temperature, and isn't the crystal's.", "An elastically stable crystal can still have unstable vibrations.", "The remaining notes are on the crystal's structure and ground state.", "r²SCAN puts Lu's filled 4f levels above fluorine's 2p band, so a fluoride's gap can be too narrow in r²SCAN. In our tests two Lu fluorides' gaps lay 1.2 to 1.3 eV under those with Y in place of Lu, against 0.2 to 0.3 in HSE06.", "The gap of a halide in r²SCAN is typically 25 to 35% too narrow, by our tests."], "caution": "Some of these results are doubtful; see the notes after them.", "structure": {"cell": {"a": 9.575}, "sites": [["Cs", "8c", 0.25, 0.25, 0.25], ["Rb", "4a", 0, 0, 0], ["Lu", "4b", 0.5, 0.5, 0.5], ["F", "24e", 0.278, 0, 0]], "relaxed_in": "r²SCAN", "starting_structure": "a calculated one from the Open Quantum Materials Database"}, "values": {"bulk_modulus_GPa": 33.4, "shear_modulus_GPa": 13.0, "young_modulus_GPa": 34.4, "poisson_ratio": 0.33, "elastically_stable": true, "elastic_constants_GPa": {"C11": 74.8, "C12": 12.6, "C44": 6.5}, "density_g_per_cm3": 4.84, "hydrostatic_bulk_modulus_GPa": 33.4, "bulk_modulus_bounds_GPa": [33.4, 33.4], "shear_modulus_bounds_GPa": [9.6, 16.3], "universal_anisotropy_index": 3.5, "bulk_over_shear_modulus": 2.57, "young_moduli_along_x_y_z_GPa": [71.2, 71.2, 71.2], "linear_compressibilities_along_x_y_z_per_TPa": [10.0, 10.0, 10.0], "longitudinal_sound_speed_km_per_s": 3.23, "transverse_sound_speed_km_per_s": 1.64, "mean_sound_speed_km_per_s": 1.83, "debye_temperature_K": 195, "minimum_lattice_thermal_conductivity_W_per_m_K": 0.46}, "ground_state": {"method": "r²SCAN", "program": "dft", "energy_above_hull_meV_per_atom": 7, "magnetic_order": "none"}, "notes_on_the_results": {"notes": ["The crystal is so anisotropic that its polycrystal's shear modulus, and what follows from that, is only a rough guide.", "The remaining notes are on the crystal's structure and ground state.", "The crystal lies 7 meV per atom above another structure of this formula, one from our own calculations in space group R-3."]}, "run_times": {"this_property": ["r²SCAN relaxation in a fixed cell for the elastic constants, 2 runs (10 atoms, 5×5×5 k-mesh, 4 steps): 12 to 13 s each on 16 vCPUs (Intel Xeon).", "r²SCAN relaxation in a fixed cell for the elastic constants (10 atoms, 5×5×5 k-mesh, 1 step): 9 s on 4 vCPUs (Intel Xeon).", "Together these used 7.3 vCPU-minutes."]}}